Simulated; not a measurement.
{"material": "amorphous Si₆₃Al₃₇ oxide", "nominal_atomic_percent": {"Al": 13.14, "O": 64.48, "Si": 22.38}, "how_its_cells_were_made": "The learned potential PET-MAD-S 1.6 cooled 6 melts of about 101 atoms (starting temperature 4000 to 4500 K) at 88 to 99 K/ps, with its pressure corrected to DFT's, to 45% of their starting temperature, and then to 300 K in a few ps. VASP, in r²SCAN+rVV10 without spin, then relaxed each glass's atoms and volume at 0 K. Springs kept the hot anions from pairing. So fast a quench leaves more disorder than a real glass has, and the composition may really crystallise or unmix.", "cell": "Number 5 of 6. One cell's values scatter about the glass's.", "atoms_in_the_cell": {"Al": 14, "O": 67, "Si": 23}, "structure": {"method": "A learned potential's quench, last relaxed in r²SCAN+rVV10 by our DFT code.", "cubic_cell_side_angstrom": 11.536, "positions_angstrom": {"Al": [[2.59, 8.63, 8.82], [6.98, 4.02, 7.88], [4.53, 9.41, 1.33], [0.87, 4.38, 6.73], [6.12, 11.21, 10.99], [1.49, 2.34, 0.01], [9.48, 7.6, 5.81], [6.46, 4.54, 2.8], [8.41, 1.66, 2.95], [9.75, 4.79, 7.01], [6.45, 8.56, 10.7], [2.94, 5.11, 4.65], [0.05, 4.55, 1.97], [7.84, 6.41, 0.84]], "O": [[6.14, 9.77, 1.98], [3.66, 9.95, 8.48], [1.81, 3.16, 10.09], [8.71, 10.15, 8.66], [0.2, 7.67, 0.34], [3.78, 1.99, 8.85], [2.82, 1.35, 0.5], [9.29, 2.08, 4.37], [5.68, 7.34, 5.39], [4.89, 0.37, 7.14], [5.26, 5.24, 1.84], [1.56, 5.88, 9.8], [10.15, 4.31, 1.15], [1.89, 3.27, 7.45], [6.27, 9.76, 7.61], [6.44, 9.72, 4.57], [3.62, 4.65, 8.85], [9.38, 0.34, 10.6], [10.89, 7.29, 9.46], [8.65, 7.85, 1.32], [7.84, 5.6, 2.45], [3.07, 6.25, 3.4], [6.12, 2.6, 7.92], [8.99, 5.87, 5.8], [4.2, 8.66, 3.62], [8.66, 4.02, 8.0], [8.4, 8.41, 6.79], [10.82, 8.58, 2.67], [4.27, 9.57, 6.02], [1.76, 7.8, 7.49], [6.27, 7.03, 0.18], [2.42, 3.54, 4.15], [8.88, 7.4, 4.0], [9.57, 4.59, 3.81], [9.24, 1.31, 1.54], [3.45, 10.67, 1.82], [1.93, 1.19, 2.92], [5.89, 0.51, 9.54], [6.19, 0.88, 0.7], [4.46, 1.44, 2.64], [4.47, 4.93, 5.4], [10.86, 3.73, 5.93], [7.21, 8.03, 9.25], [1.29, 9.08, 9.91], [11.18, 7.56, 5.87], [1.6, 5.69, 5.79], [7.57, 10.05, 10.99], [10.24, 9.45, 10.74], [3.69, 7.36, 9.39], [3.87, 5.58, 11.26], [2.02, 8.12, 4.89], [6.89, 5.15, 4.52], [5.15, 9.7, 11.17], [11.43, 1.69, 0.12], [6.85, 2.77, 2.61], [0.02, 3.18, 3.4], [8.58, 9.87, 3.09], [10.76, 4.74, 10.22], [7.03, 0.44, 3.16], [4.1, 7.72, 1.26], [8.32, 5.34, 11.14], [0.33, 6.15, 2.48], [1.81, 8.36, 2.34], [1.48, 3.5, 1.55], [9.09, 2.81, 10.89], [6.39, 5.44, 7.15], [11.29, 5.3, 7.8]], "Si": [[4.75, 10.31, 7.39], [7.64, 9.05, 8.06], [9.02, 10.37, 10.23], [3.21, 5.9, 9.8], [0.42, 7.66, 1.93], [9.23, 8.45, 2.66], [9.55, 4.31, 11.2], [5.97, 1.38, 2.17], [7.01, 10.26, 3.18], [11.48, 8.45, 10.47], [2.79, 7.82, 3.5], [8.46, 5.74, 4.1], [4.78, 6.38, 0.78], [3.15, 0.68, 1.9], [1.22, 7.39, 6.07], [1.62, 2.75, 3.04], [9.84, 1.53, 0.05], [2.77, 3.23, 8.82], [5.14, 8.81, 4.93], [0.02, 5.83, 9.38], [10.3, 3.31, 4.44], [5.19, 1.37, 8.39], [5.77, 5.76, 5.73]]}}, "density": {"method": "The volume that VASP's r²SCAN+rVV10 gave after the learned potential's quench.", "known_error": "It was 4% from the measured density (root mean square) in 45 oxide glasses and dense films.", "g_per_cm3": 2.27}, "thermal_conductivity": {"method": "Calculated by the harmonic theory of Allen and Feldman, in r²SCAN+rVV10 without spin, by our plane-wave PAW DFT code. That relaxed the cell's atoms again at its volume, to 0.003 eV/Å, and found its force constants by perturbation theory, at 500 eV and Γ. They were interpolated to 4×4×4 wavevectors, with the long-ranged forces of the Born charges. A mode's diffusivity sums its couplings to the others by the heat flux, and we gave that sum's delta function a Gaussian's standard deviation of 1.4 meV, which is four spacings of the lower half of the modes. The modes have Bose–Einstein statistics, and the structure is frozen at every temperature. Anharmonicity, the long free paths of sound waves, any electrons' heat and a film's interfaces are left out.", "known_error": "It usually reads low, and it failed its check on films. For about 55 bulk oxide glasses at room temperature, it gave a median 0.8 of the measured value, and 0.65 to 1.1 for eight in ten. About a quarter of those were measured as diffusivities, which we multiplied by our own heat capacities. For 19 oxide and nitride films the median was 0.8 too, but that range was 0.5 to 1.6, and it predicted the changes between one laboratory's films no better than assuming none. In–Zn and In–Ga–Zn oxides read 0.45 to 0.75, and no oxide of Hf or Zr could be checked. Other temperatures are nearly unchecked, and the cold values can be much lower still, as Si₃N₄'s was at 100 K.", "at_300_k_w_per_m_k": 0.895, "along_x_y_and_z_at_300_k_w_per_m_k": [1.01, 0.883, 0.793], "by_temperature_w_per_m_k": {"100 K": 0.431, "150 K": 0.608, "200 K": 0.734, "250 K": 0.826, "300 K": 0.895, "400 K": 0.991, "500 K": 1.05, "600 K": 1.09}}, "dielectric_response": {"method": "Perturbation theory in r²SCAN+rVV10 by our DFT code, on a shifted 2×2×2 mesh, with the ions' part from the harmonic modes at Γ. One soft mode can dominate that part in a cell.", "known_error": "These weren't themselves checked against measurements. In 356 oxide cells both constants were a median 2% above those of a method in VASP, whose static constant erred by about 25% against measured oxides. That one was 1.6 to 1.8 times too high for five of nine films with much La or Zr, and only 0.4 to 0.6 of the four highest measured constants, those of Nb₂O₅, SrTa₂O₆, LaLuO₃ and a bismuth borate.", "electronic_dielectric_constant": 2.21, "static_dielectric_constant": 4.46, "mean_born_charges_e": {"Al": 2.61, "O": -1.63, "Si": 3.15}}, "run_times": ["r²SCAN+rVV10 relaxation, perturbation theory with a field and Allen–Feldman sums in our DFT code (104 atoms): 470 s on 16 vCPUs (AMD EPYC)."]}